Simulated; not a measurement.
{"formula": "Sb2Te2Se", "space_group": "R-3m", "property": "point defect", "of": {"defect": "Te on Sb's site"}, "method": {"name": "r²SCAN+rVV10 supercell at one k-point, searched from several starting structures in PBEsol, corrected for its size, and set against HSE06's band edges", "program": "VASP 6.6.1, with our DFT code for the band edges and the permittivity, and pydefect 0.10.1 for the correction", "known_error": "This sort of defect wasn't checked systematically, but donors' levels deeper than 0.1 eV were 0.4 eV from measured ones on average, and anion vacancies' 0.6 eV; formation energies were 0.5 eV off for Schottky and Frenkel pairs, nearly all in halides, and a like calculation of neutral oxygen vacancies was 0.8 eV off."}, "notes": ["The remaining notes are on the crystal's structure and ground state.", "The ground state's two gaps alone don't show whether spin–orbit coupling has inverted the bands.", "Without spin–orbit coupling, a narrow gap in r²SCAN+rVV10 of a compound of Sb, Te, Hg or Tl can be too wide as well as too narrow.", "With spin–orbit coupling a gap in r²SCAN+rVV10 is usually too narrow, unless the bands are inverted, so it needn't be nearer the real one than the gap without."], "caution": "Some of these results are doubtful; see the notes after them.", "values": {"host_band_gap_eV": 0.35, "stable_charges": [1, -1], "further_charges_may_be_stable": true, "transition_levels": [{"charges": "+1/-1", "above_valence_band_eV": 0.29, "below_conduction_band_eV": 0.06}], "formation_energy_with_fermi_level_at_valence_band_top_eV": {"+1": 0.48, "0": 0.79, "-1": 1.06}, "formation_energy_with_fermi_level_in_mid_gap_eV": 0.65, "growth_for_these_energies": {"favours_the_defect": "most", "chemical_potentials_from_elements_at_0_K_eV": {"Te": 0.0, "Sb": -0.38}, "in_equilibrium_with": ["elemental Te", "solid Sb₂Se₃ from the Materials Project"]}, "opposite_growth": {"chemical_potentials_from_elements_at_0_K_eV": {"Te": -0.25, "Sb": 0.0}, "in_equilibrium_with": ["elemental Sb", "solid Sb₂Se₃ from the Materials Project"], "adds_to_formation_energy_eV": 0.63}}, "structure": {"cell": {"a": 4.199, "c": 30.499}, "sites": [["Sb", "6c", 0, 0, 0.3919], ["Te", "6c", 0, 0, 0.218], ["Se", "3a", 0, 0, 0]], "relaxed_in": "r²SCAN+rVV10", "starting_structure": "a measured one from the Crystallography Open Database"}, "ground_state": {"method": "r²SCAN+rVV10", "program": "our DFT code", "energy_above_hull_meV_per_atom": 0, "magnetic_order": "none"}, "notes_on_the_results": {"notes": ["Charges from +1 to −1 were calculated, in a supercell of 50 atoms whose images lie 11.1 Å apart. There, at one mean-value k-point, away from Γ, VASP relaxed ten defect structures with PBEsol, and then, with r²SCAN+rVV10, the best at each charge that the defect held. A relaxation stops, often at its first step in the second functional, once it is predicted to gain under 4 meV more in the first or 8 meV in the second, and that gain is counted. One that runs out of steps may have up to 50 meV left. The size correction (after Kumagai and Oba) uses a static permittivity of 20 to 151 by axis, from our DFT code's perturbation theory with r²SCAN. That functional gives this crystal a direct gap of only 0.21 eV, so the permittivity is a rough one, from a coarse k-mesh that avoids the points of high symmetry.", "Aligned by the mean electrostatic potential, HSE06's valence-band top lies 0.12 eV below r²SCAN+rVV10's, and its conduction-band bottom 0.06 eV above r²SCAN+rVV10's, whose gap is 0.16 eV with the supercell's settings. These values leave out spin–orbit coupling, which narrows the ground state's gap by 0.11 eV. Unless it is said below, a deep level stays put while those edges move, so its depth changes by that edge's shift.", "The level (+1/−1) takes more than one electron at once, but there the charge 0 lies 0.02 eV higher, so near that a negative U isn't shown.", "At a charge of +1, it has 3 Te at 2.95 to 3.00 Å and 3 Se at 2.99 Å, where Sb had 3 Te at 2.98 Å and 3 Se at 3.01 Å. At a charge of −1, it has 2 Te at 2.85 to 2.92 Å and 3 Se at 3.01 to 3.23 Å, where Sb had 3 Te at 2.98 Å and 3 Se at 3.01 Å.", "The level (+1/−1) lies so near the conduction-band bottom that the charge −1 may not be stable. Only the nearest neighbours are listed, so longer bonds may be left out.", "The remaining notes are on the crystal's structure and ground state.", "Learned potentials relaxed some other structures of this formula and put them higher, and DFT didn't calculate them, so one may still be lower."]}, "run_times": {"this_property": ["Our DFT code, r²SCAN single point, 2 runs (5 atoms): 6 s (100 k-points) and 8 s (338 k-points) on 4 vCPUs (AMD EPYC).", "Our DFT code, r²SCAN single point with band energies, 4 runs (5 atoms): from 3 s (121 k-points, bands at 4 k-points) to 10 s (169 k-points, bands at 88 k-points) on 4 vCPUs (AMD EPYC), summing to 22 s.", "Our DFT code, HSE06 single point with band energies, 4 runs (5 atoms, 100 k-points): from 37 s (bands at 3 k-points) to 56 s (bands at 4 k-points) on 16 vCPUs (AMD EPYC), summing to 3.1 min.", "Our DFT code, r²SCAN DFPT permittivity and Born charges with their ground state (5 atoms, 64 k-points): 3.5 min on 4 vCPUs (AMD EPYC).", "Our DFT code, r²SCAN DFPT Γ-point phonons with their ground state (5 atoms, 64 k-points): 4.2 min on 4 vCPUs (AMD EPYC).", "pydefect, finite-size charge corrections, 9 runs: 2 to 3 s each on 4 vCPUs (AMD EPYC), summing to 20 s.", "Its runs, timed or not, include those on the perfect crystal, and any on an element, but not those behind its hull of competing phases."]}}